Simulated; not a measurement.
{"series": "A film of wurtzite Al₀.₆₇Sc₀.₃₃N (0001), 8 cation planes thick, at the polar bulk's lattice, between two like electrodes, with Al in place of the metal of the electrode's first plane at the top face", "what_changes": "both electrodes", "about": "These values are gathered from the members' own records, and the series may have further members that aren't given here. A pair of members is compared in the methods that have both. The methods disagree on it if two put it in opposite orders, each by more than any stated margin, and it's otherwise too close to tell if one is within that margin. Signs are counted likewise. A percentage is null where the mean size is within the margin. Agreement between methods doesn't show that they're right.", "quantities": [{"quantity": "the electron barrier at the top electrode, with the polarisation pointing towards it, with HSE06's band edges, in eV", "methods_and_checks": ["Each is a shorted, periodic stack at 0 K, relaxed in r²SCAN+rVV10 in VASP from one domain, with interfaces that the learned potential PET-MAD proposed. The other methods are single points on that structure. The electrodes are strained onto the film, by amounts and in cells that can differ between members. An alloy is one ordered arrangement. A stack with an electrode of pure Fe, Co or Ni has collinear spin, and any other has no spin, even if it's magnetic. A barrier is the distance from the Fermi level to the film's band edge, extrapolated to its outermost cations along the straight line of the electrostatic potential at its middle's atoms, whose slope is the field. In a polar (001) fluorite that line is fitted with a tail from each face, which falls to 31% a plane, so its field is the one that the middle would have without the faces' distortions. The values with HSE06's edges are r²SCAN+rVV10's, moved by HSE06's shift of the edge in the film's bulk, so for one bulk their changes are r²SCAN+rVV10's own. These ideal interfaces miss our marks against measured ones, which are rough, oxidised and full of defects. Our 52 barriers with HSE06's edges are a mean of 0.6 eV (28%) off, counting three that we couldn't calculate as wholly wrong, and their changes between electrodes 0.47 eV (94%), with 71% of signs right. In GaN the Fermi level always came out too near the valence band, by up to 1.2 eV. In our own tests, HSE06 in the whole stack differed from its edges alone by a mean of 0.15 eV, and by up to 0.7 (25%). An electrode twice as thick moved two stacks' barriers by up to 0.07 eV (3%), and Quantum ESPRESSO matched VASP's PBEsol barriers to a mean of 0.01 eV (under 1%). Faces of nearly the same energy can have very different barriers, and the search can miss a lower one. Between HfO₂, Hf₀.₅Zr₀.₅O₂ and ZrO₂ on one electrode, beyond the usual shift between those films, 30% of the barriers differed by over 0.25 eV (14% of their mean), and the worst by 2.5 eV, which can reverse the change on switching. So such a difference may come from the face that was found, and not from the film or electrode."], "members": [{"member": "Mo(110)", "note": "Its cell has 83 Å², with an electrode strained by up to 4%. It has doubts on a distorted electrode and the k-mesh.", "HSE06's edges on r²SCAN+rVV10's line-up": 1.72}, {"member": "Pt(111)", "note": "Its cell has 28 Å², with an electrode strained by up to 2%. It has doubts on a distorted electrode.", "HSE06's edges on r²SCAN+rVV10's line-up": 1.72}, {"member": "Ti-ended TiN(111)", "note": "Its cell has 28 Å², with an electrode strained by up to 6%. ", "HSE06's edges on r²SCAN+rVV10's line-up": 1.98}]}, {"quantity": "the electron barrier at the top electrode, with the polarisation pointing towards it, in eV", "methods_and_checks": ["Each is a shorted, periodic stack at 0 K, relaxed in r²SCAN+rVV10 in VASP from one domain, with interfaces that the learned potential PET-MAD proposed. The other methods are single points on that structure. The electrodes are strained onto the film, by amounts and in cells that can differ between members. An alloy is one ordered arrangement. A stack with an electrode of pure Fe, Co or Ni has collinear spin, and any other has no spin, even if it's magnetic. A barrier is the distance from the Fermi level to the film's band edge, extrapolated to its outermost cations along the straight line of the electrostatic potential at its middle's atoms, whose slope is the field. In a polar (001) fluorite that line is fitted with a tail from each face, which falls to 31% a plane, so its field is the one that the middle would have without the faces' distortions. These ideal interfaces miss our marks against measured ones, which are rough, oxidised and full of defects. Our 52 barriers with HSE06's edges are a mean of 0.6 eV (28%) off, counting three that we couldn't calculate as wholly wrong, and their changes between electrodes 0.47 eV (94%), with 71% of signs right. In GaN the Fermi level always came out too near the valence band, by up to 1.2 eV. In our own tests, HSE06 in the whole stack differed from its edges alone by a mean of 0.15 eV, and by up to 0.7 (25%). An electrode twice as thick moved two stacks' barriers by up to 0.07 eV (3%), and Quantum ESPRESSO matched VASP's PBEsol barriers to a mean of 0.01 eV (under 1%). Faces of nearly the same energy can have very different barriers, and the search can miss a lower one. Between HfO₂, Hf₀.₅Zr₀.₅O₂ and ZrO₂ on one electrode, beyond the usual shift between those films, 30% of the barriers differed by over 0.25 eV (14% of their mean), and the worst by 2.5 eV, which can reverse the change on switching. So such a difference may come from the face that was found, and not from the film or electrode."], "members": [{"member": "Mo(110)", "note": "Its cell has 83 Å², with an electrode strained by up to 4%. It has doubts on a distorted electrode and the k-mesh.", "r²SCAN+rVV10": 1.38, "PBEsol": 1.09, "LDA": 1.02, "RPBE": 1.21, "TASK": 1.77}, {"member": "Pt(111)", "note": "Its cell has 28 Å², with an electrode strained by up to 2%. It has doubts on a distorted electrode.", "r²SCAN+rVV10": 1.38, "PBEsol": 1.09, "LDA": 1.03, "RPBE": 1.22, "TASK": 1.77}, {"member": "Ti-ended TiN(111)", "note": "Its cell has 28 Å², with an electrode strained by up to 6%. ", "r²SCAN+rVV10": 1.65, "PBEsol": 1.32, "LDA": 1.27, "RPBE": 1.46, "TASK": 2.09}], "agreement": {"margin": 0.05, "all methods": {"on_each_member's_sign": {"agree": 3, "disagree": 0}, "on_each_pair's_order": {"agree": 2, "disagree": 0, "too_close_to_tell": 1}}, "PBEsol against r²SCAN+rVV10": {"on_each_member's_sign": {"agree": 3, "disagree": 0}, "on_each_pair's_order": {"agree": 2, "disagree": 0, "too_close_to_tell": 1}, "mean_difference": -0.303, "mean_absolute_difference_as_percent_of_the_mean_size": 20.6, "mean_absolute_difference_in_changes_between_members_as_percent_of_their_mean_size": 14.8}, "LDA against r²SCAN+rVV10": {"on_each_member's_sign": {"agree": 3, "disagree": 0}, "on_each_pair's_order": {"agree": 2, "disagree": 0, "too_close_to_tell": 1}, "mean_difference": -0.363, "mean_absolute_difference_as_percent_of_the_mean_size": 24.7, "mean_absolute_difference_in_changes_between_members_as_percent_of_their_mean_size": 11.1}, "RPBE against r²SCAN+rVV10": {"on_each_member's_sign": {"agree": 3, "disagree": 0}, "on_each_pair's_order": {"agree": 2, "disagree": 0, "too_close_to_tell": 1}, "mean_difference": -0.173, "mean_absolute_difference_as_percent_of_the_mean_size": 11.8, "mean_absolute_difference_in_changes_between_members_as_percent_of_their_mean_size": 11.1}, "TASK against r²SCAN+rVV10": {"on_each_member's_sign": {"agree": 3, "disagree": 0}, "on_each_pair's_order": {"agree": 2, "disagree": 0, "too_close_to_tell": 1}, "mean_difference": 0.407, "mean_absolute_difference_as_percent_of_the_mean_size": 27.7, "mean_absolute_difference_in_changes_between_members_as_percent_of_their_mean_size": 18.5}}}, {"quantity": "the electron barrier at the top electrode, with the polarisation pointing away from it, with HSE06's band edges, in eV", "methods_and_checks": ["Each is a shorted, periodic stack at 0 K, relaxed in r²SCAN+rVV10 in VASP from one domain, with interfaces that the learned potential PET-MAD proposed. The other methods are single points on that structure. The electrodes are strained onto the film, by amounts and in cells that can differ between members. An alloy is one ordered arrangement. A stack with an electrode of pure Fe, Co or Ni has collinear spin, and any other has no spin, even if it's magnetic. A barrier is the distance from the Fermi level to the film's band edge, extrapolated to its outermost cations along the straight line of the electrostatic potential at its middle's atoms, whose slope is the field. In a polar (001) fluorite that line is fitted with a tail from each face, which falls to 31% a plane, so its field is the one that the middle would have without the faces' distortions. The values with HSE06's edges are r²SCAN+rVV10's, moved by HSE06's shift of the edge in the film's bulk, so for one bulk their changes are r²SCAN+rVV10's own. These ideal interfaces miss our marks against measured ones, which are rough, oxidised and full of defects. Our 52 barriers with HSE06's edges are a mean of 0.6 eV (28%) off, counting three that we couldn't calculate as wholly wrong, and their changes between electrodes 0.47 eV (94%), with 71% of signs right. In GaN the Fermi level always came out too near the valence band, by up to 1.2 eV. In our own tests, HSE06 in the whole stack differed from its edges alone by a mean of 0.15 eV, and by up to 0.7 (25%). An electrode twice as thick moved two stacks' barriers by up to 0.07 eV (3%), and Quantum ESPRESSO matched VASP's PBEsol barriers to a mean of 0.01 eV (under 1%). Faces of nearly the same energy can have very different barriers, and the search can miss a lower one. Between HfO₂, Hf₀.₅Zr₀.₅O₂ and ZrO₂ on one electrode, beyond the usual shift between those films, 30% of the barriers differed by over 0.25 eV (14% of their mean), and the worst by 2.5 eV, which can reverse the change on switching. So such a difference may come from the face that was found, and not from the film or electrode."], "members": [{"member": "Mo(110)", "note": "Its cell has 83 Å², with an electrode strained by up to 4%. It has doubts on a distorted electrode and the k-mesh.", "HSE06's edges on r²SCAN+rVV10's line-up": 1.07}, {"member": "Pt(111)", "note": "Its cell has 28 Å², with an electrode strained by up to 2%. It has doubts on a distorted electrode.", "HSE06's edges on r²SCAN+rVV10's line-up": 2.5}, {"member": "Ti-ended TiN(111)", "note": "Its cell has 28 Å², with an electrode strained by up to 6%. ", "HSE06's edges on r²SCAN+rVV10's line-up": 0.92}]}, {"quantity": "the electron barrier at the top electrode, with the polarisation pointing away from it, in eV", "methods_and_checks": ["Each is a shorted, periodic stack at 0 K, relaxed in r²SCAN+rVV10 in VASP from one domain, with interfaces that the learned potential PET-MAD proposed. The other methods are single points on that structure. The electrodes are strained onto the film, by amounts and in cells that can differ between members. An alloy is one ordered arrangement. A stack with an electrode of pure Fe, Co or Ni has collinear spin, and any other has no spin, even if it's magnetic. A barrier is the distance from the Fermi level to the film's band edge, extrapolated to its outermost cations along the straight line of the electrostatic potential at its middle's atoms, whose slope is the field. In a polar (001) fluorite that line is fitted with a tail from each face, which falls to 31% a plane, so its field is the one that the middle would have without the faces' distortions. These ideal interfaces miss our marks against measured ones, which are rough, oxidised and full of defects. Our 52 barriers with HSE06's edges are a mean of 0.6 eV (28%) off, counting three that we couldn't calculate as wholly wrong, and their changes between electrodes 0.47 eV (94%), with 71% of signs right. In GaN the Fermi level always came out too near the valence band, by up to 1.2 eV. In our own tests, HSE06 in the whole stack differed from its edges alone by a mean of 0.15 eV, and by up to 0.7 (25%). An electrode twice as thick moved two stacks' barriers by up to 0.07 eV (3%), and Quantum ESPRESSO matched VASP's PBEsol barriers to a mean of 0.01 eV (under 1%). Faces of nearly the same energy can have very different barriers, and the search can miss a lower one. Between HfO₂, Hf₀.₅Zr₀.₅O₂ and ZrO₂ on one electrode, beyond the usual shift between those films, 30% of the barriers differed by over 0.25 eV (14% of their mean), and the worst by 2.5 eV, which can reverse the change on switching. So such a difference may come from the face that was found, and not from the film or electrode."], "members": [{"member": "Mo(110)", "note": "Its cell has 83 Å², with an electrode strained by up to 4%. It has doubts on a distorted electrode and the k-mesh.", "r²SCAN+rVV10": 0.74, "PBEsol": 0.51, "LDA": 0.47, "RPBE": 0.62, "TASK": 1.05}, {"member": "Pt(111)", "note": "Its cell has 28 Å², with an electrode strained by up to 2%. It has doubts on a distorted electrode.", "r²SCAN+rVV10": 2.16, "PBEsol": 1.8, "LDA": 1.75, "RPBE": 1.92, "TASK": 2.66}, {"member": "Ti-ended TiN(111)", "note": "Its cell has 28 Å², with an electrode strained by up to 6%. ", "r²SCAN+rVV10": 0.58, "PBEsol": 0.36, "LDA": 0.33, "RPBE": 0.47, "TASK": 0.91}], "agreement": {"margin": 0.05, "all methods": {"on_each_member's_sign": {"agree": 3, "disagree": 0}, "on_each_pair's_order": {"agree": 3, "disagree": 0}}, "PBEsol against r²SCAN+rVV10": {"on_each_member's_sign": {"agree": 3, "disagree": 0}, "on_each_pair's_order": {"agree": 3, "disagree": 0}, "mean_difference": -0.27, "mean_absolute_difference_as_percent_of_the_mean_size": 23.3, "mean_absolute_difference_in_changes_between_members_as_percent_of_their_mean_size": 8.9}, "LDA against r²SCAN+rVV10": {"on_each_member's_sign": {"agree": 3, "disagree": 0}, "on_each_pair's_order": {"agree": 3, "disagree": 0}, "mean_difference": -0.31, "mean_absolute_difference_as_percent_of_the_mean_size": 26.7, "mean_absolute_difference_in_changes_between_members_as_percent_of_their_mean_size": 10.1}, "RPBE against r²SCAN+rVV10": {"on_each_member's_sign": {"agree": 3, "disagree": 0}, "on_each_pair's_order": {"agree": 3, "disagree": 0}, "mean_difference": -0.157, "mean_absolute_difference_as_percent_of_the_mean_size": 13.5, "mean_absolute_difference_in_changes_between_members_as_percent_of_their_mean_size": 8.2}, "TASK against r²SCAN+rVV10": {"on_each_member's_sign": {"agree": 3, "disagree": 0}, "on_each_pair's_order": {"agree": 3, "disagree": 0}, "mean_difference": 0.38, "mean_absolute_difference_as_percent_of_the_mean_size": 32.8, "mean_absolute_difference_in_changes_between_members_as_percent_of_their_mean_size": 12.0}}}, {"quantity": "the upward polarisation in the film's middle, as a share of the bulk's at the same strain, after relaxing from the upward state", "methods_and_checks": ["Each is a shorted, periodic stack at 0 K, relaxed in r²SCAN+rVV10 in VASP from one domain, with interfaces that the learned potential PET-MAD proposed. The other methods are single points on that structure. The electrodes are strained onto the film, by amounts and in cells that can differ between members. An alloy is one ordered arrangement. A stack with an electrode of pure Fe, Co or Ni has collinear spin, and any other has no spin, even if it's magnetic. The barriers' changes on switching also miss our mark. Eight are a mean of 0.7 eV (130%) from measured ones, which is worse than guessing no change. SrRuO₃'s screening length on BaTiO₃ is 2.1 and 3.4 times two measured ones. An electrode twice as thick moved two stacks' changes by 0.05 eV (14 and 10%). Faces of nearly the same energy can have very different barriers, and the search can miss a lower one. Between HfO₂, Hf₀.₅Zr₀.₅O₂ and ZrO₂ on one electrode, beyond the usual shift between those films, 30% of the barriers differed by over 0.25 eV (14% of their mean), and the worst by 2.5 eV, which can reverse the change on switching. So such a difference may come from the face that was found, and not from the film or electrode."], "members": [{"member": "Mo(110)", "note": "Its cell has 83 Å², with an electrode strained by up to 4%. It has doubts on a distorted electrode and the k-mesh.", "r²SCAN+rVV10": 1.02}, {"member": "Pt(111)", "note": "Its cell has 28 Å², with an electrode strained by up to 2%. It has doubts on a distorted electrode.", "r²SCAN+rVV10": 0.98}, {"member": "Ti-ended TiN(111)", "note": "Its cell has 28 Å², with an electrode strained by up to 6%. ", "r²SCAN+rVV10": 1.05}]}, {"quantity": "the downward polarisation in the film's middle, as a share of the bulk's at the same strain, after relaxing from the downward state", "methods_and_checks": ["Each is a shorted, periodic stack at 0 K, relaxed in r²SCAN+rVV10 in VASP from one domain, with interfaces that the learned potential PET-MAD proposed. The other methods are single points on that structure. The electrodes are strained onto the film, by amounts and in cells that can differ between members. An alloy is one ordered arrangement. A stack with an electrode of pure Fe, Co or Ni has collinear spin, and any other has no spin, even if it's magnetic. The barriers' changes on switching also miss our mark. Eight are a mean of 0.7 eV (130%) from measured ones, which is worse than guessing no change. SrRuO₃'s screening length on BaTiO₃ is 2.1 and 3.4 times two measured ones. An electrode twice as thick moved two stacks' changes by 0.05 eV (14 and 10%). Faces of nearly the same energy can have very different barriers, and the search can miss a lower one. Between HfO₂, Hf₀.₅Zr₀.₅O₂ and ZrO₂ on one electrode, beyond the usual shift between those films, 30% of the barriers differed by over 0.25 eV (14% of their mean), and the worst by 2.5 eV, which can reverse the change on switching. So such a difference may come from the face that was found, and not from the film or electrode."], "members": [{"member": "Mo(110)", "note": "Its cell has 83 Å², with an electrode strained by up to 4%. It has doubts on a distorted electrode and the k-mesh.", "r²SCAN+rVV10": 1.05}, {"member": "Pt(111)", "note": "Its cell has 28 Å², with an electrode strained by up to 2%. It has doubts on a distorted electrode.", "r²SCAN+rVV10": 1.01}, {"member": "Ti-ended TiN(111)", "note": "Its cell has 28 Å², with an electrode strained by up to 6%. ", "r²SCAN+rVV10": 1.05}]}, {"quantity": "the top electrode's electron barrier with the polarisation pointing away from it, less that with it pointing towards it, in eV", "methods_and_checks": ["Each is a shorted, periodic stack at 0 K, relaxed in r²SCAN+rVV10 in VASP from one domain, with interfaces that the learned potential PET-MAD proposed. The other methods are single points on that structure. The electrodes are strained onto the film, by amounts and in cells that can differ between members. An alloy is one ordered arrangement. A stack with an electrode of pure Fe, Co or Ni has collinear spin, and any other has no spin, even if it's magnetic. A barrier is the distance from the Fermi level to the film's band edge, extrapolated to its outermost cations along the straight line of the electrostatic potential at its middle's atoms, whose slope is the field. In a polar (001) fluorite that line is fitted with a tail from each face, which falls to 31% a plane, so its field is the one that the middle would have without the faces' distortions. A cubic electrode on a perovskite starts from one registry in both polarities, and otherwise each polarity has its own lowest interfaces. A change in their bonding can outweigh the imperfect screening, and reverse the sign. The barriers' changes on switching also miss our mark. Eight are a mean of 0.7 eV (130%) from measured ones, which is worse than guessing no change. SrRuO₃'s screening length on BaTiO₃ is 2.1 and 3.4 times two measured ones. An electrode twice as thick moved two stacks' changes by 0.05 eV (14 and 10%). Faces of nearly the same energy can have very different barriers, and the search can miss a lower one. Between HfO₂, Hf₀.₅Zr₀.₅O₂ and ZrO₂ on one electrode, beyond the usual shift between those films, 30% of the barriers differed by over 0.25 eV (14% of their mean), and the worst by 2.5 eV, which can reverse the change on switching. So such a difference may come from the face that was found, and not from the film or electrode."], "members": [{"member": "Mo(110)", "note": "Its cell has 83 Å², with an electrode strained by up to 4%. It has doubts on a distorted electrode and the k-mesh.", "r²SCAN+rVV10": -0.65, "PBEsol": -0.58, "LDA": -0.55, "RPBE": -0.59, "TASK": -0.72}, {"member": "Pt(111)", "note": "Its cell has 28 Å², with an electrode strained by up to 2%. It has doubts on a distorted electrode.", "r²SCAN+rVV10": 0.78, "PBEsol": 0.71, "LDA": 0.72, "RPBE": 0.7, "TASK": 0.88}, {"member": "Ti-ended TiN(111)", "note": "Its cell has 28 Å², with an electrode strained by up to 6%. ", "r²SCAN+rVV10": -1.07, "PBEsol": -0.96, "LDA": -0.94, "RPBE": -0.98, "TASK": -1.18}], "agreement": {"margin": 0.05, "all methods": {"on_each_member's_sign": {"agree": 3, "disagree": 0}, "on_each_pair's_order": {"agree": 3, "disagree": 0}}, "PBEsol against r²SCAN+rVV10": {"on_each_member's_sign": {"agree": 3, "disagree": 0}, "on_each_pair's_order": {"agree": 3, "disagree": 0}, "mean_difference": 0.0367, "mean_absolute_difference_as_percent_of_the_mean_size": 10.0, "mean_absolute_difference_in_changes_between_members_as_percent_of_their_mean_size": 9.7}, "LDA against r²SCAN+rVV10": {"on_each_member's_sign": {"agree": 3, "disagree": 0}, "on_each_pair's_order": {"agree": 3, "disagree": 0}, "mean_difference": 0.0567, "mean_absolute_difference_as_percent_of_the_mean_size": 11.6, "mean_absolute_difference_in_changes_between_members_as_percent_of_their_mean_size": 10.3}, "RPBE against r²SCAN+rVV10": {"on_each_member's_sign": {"agree": 3, "disagree": 0}, "on_each_pair's_order": {"agree": 3, "disagree": 0}, "mean_difference": 0.0233, "mean_absolute_difference_as_percent_of_the_mean_size": 9.2, "mean_absolute_difference_in_changes_between_members_as_percent_of_their_mean_size": 9.2}, "TASK against r²SCAN+rVV10": {"on_each_member's_sign": {"agree": 3, "disagree": 0}, "on_each_pair's_order": {"agree": 3, "disagree": 0}, "mean_difference": -0.0267, "mean_absolute_difference_as_percent_of_the_mean_size": 11.2, "mean_absolute_difference_in_changes_between_members_as_percent_of_their_mean_size": 11.4}}}, {"quantity": "the top electrode's effective screening length, in Å", "methods_and_checks": ["Each is a shorted, periodic stack at 0 K, relaxed in r²SCAN+rVV10 in VASP from one domain, with interfaces that the learned potential PET-MAD proposed. The other methods are single points on that structure. The electrodes are strained onto the film, by amounts and in cells that can differ between members. An alloy is one ordered arrangement. A stack with an electrode of pure Fe, Co or Ni has collinear spin, and any other has no spin, even if it's magnetic. A barrier is the distance from the Fermi level to the film's band edge, extrapolated to its outermost cations along the straight line of the electrostatic potential at its middle's atoms, whose slope is the field. In a polar (001) fluorite that line is fitted with a tail from each face, which falls to 31% a plane, so its field is the one that the middle would have without the faces' distortions. The effective screening length is ε₀ times the barrier's change on switching, over the displacement field's. A cubic electrode on a perovskite starts from one registry in both polarities, and otherwise each polarity has its own lowest interfaces. A change in their bonding can outweigh the imperfect screening, and reverse the sign. The barriers' changes on switching also miss our mark. Eight are a mean of 0.7 eV (130%) from measured ones, which is worse than guessing no change. SrRuO₃'s screening length on BaTiO₃ is 2.1 and 3.4 times two measured ones. An electrode twice as thick moved two stacks' changes by 0.05 eV (14 and 10%). Faces of nearly the same energy can have very different barriers, and the search can miss a lower one. Between HfO₂, Hf₀.₅Zr₀.₅O₂ and ZrO₂ on one electrode, beyond the usual shift between those films, 30% of the barriers differed by over 0.25 eV (14% of their mean), and the worst by 2.5 eV, which can reverse the change on switching. So such a difference may come from the face that was found, and not from the film or electrode."], "members": [{"member": "Mo(110)", "note": "Its cell has 83 Å², with an electrode strained by up to 4%. It has doubts on a distorted electrode and the k-mesh.", "r²SCAN+rVV10": -0.026}, {"member": "Pt(111)", "note": "Its cell has 28 Å², with an electrode strained by up to 2%. It has doubts on a distorted electrode.", "r²SCAN+rVV10": 0.033}, {"member": "Ti-ended TiN(111)", "note": "Its cell has 28 Å², with an electrode strained by up to 6%. ", "r²SCAN+rVV10": -0.041}]}, {"quantity": "the built-in voltage, as the top's electron barrier less the bottom's at no displacement field, in V", "methods_and_checks": ["Each is a shorted, periodic stack at 0 K, relaxed in r²SCAN+rVV10 in VASP from one domain, with interfaces that the learned potential PET-MAD proposed. The other methods are single points on that structure. The electrodes are strained onto the film, by amounts and in cells that can differ between members. An alloy is one ordered arrangement. A stack with an electrode of pure Fe, Co or Ni has collinear spin, and any other has no spin, even if it's magnetic. A barrier is the distance from the Fermi level to the film's band edge, extrapolated to its outermost cations along the straight line of the electrostatic potential at its middle's atoms, whose slope is the field. In a polar (001) fluorite that line is fitted with a tail from each face, which falls to 31% a plane, so its field is the one that the middle would have without the faces' distortions. The four built-in voltages that we checked against measurements were a mean of 1.3 V (about 190%) off, and two had the wrong sign. Faces of nearly the same energy can have very different barriers, and the search can miss a lower one. Between HfO₂, Hf₀.₅Zr₀.₅O₂ and ZrO₂ on one electrode, beyond the usual shift between those films, 30% of the barriers differed by over 0.25 eV (14% of their mean), and the worst by 2.5 eV, which can reverse the change on switching. So such a difference may come from the face that was found, and not from the film or electrode."], "members": [{"member": "Mo(110)", "note": "Its cell has 83 Å², with an electrode strained by up to 4%. It has doubts on a distorted electrode and the k-mesh.", "r²SCAN+rVV10": -0.2, "PBEsol": -0.21, "LDA": -0.22, "RPBE": -0.19, "TASK": -0.19}, {"member": "Pt(111)", "note": "Its cell has 28 Å², with an electrode strained by up to 2%. It has doubts on a distorted electrode.", "r²SCAN+rVV10": -0.21, "PBEsol": -0.22, "LDA": -0.23, "RPBE": -0.2, "TASK": -0.27}, {"member": "Ti-ended TiN(111)", "note": "Its cell has 28 Å², with an electrode strained by up to 6%. "}]}, {"quantity": "the energy polarised upwards less downwards, in J/m²", "methods_and_checks": ["Each is a shorted, periodic stack at 0 K, relaxed in r²SCAN+rVV10 in VASP from one domain, with interfaces that the learned potential PET-MAD proposed. The other methods are single points on that structure. The electrodes are strained onto the film, by amounts and in cells that can differ between members. An alloy is one ordered arrangement. A stack with an electrode of pure Fe, Co or Ni has collinear spin, and any other has no spin, even if it's magnetic. These energies have no measured values to be checked against. Faces of nearly the same energy can have very different barriers, and the search can miss a lower one. Between HfO₂, Hf₀.₅Zr₀.₅O₂ and ZrO₂ on one electrode, beyond the usual shift between those films, 30% of the barriers differed by over 0.25 eV (14% of their mean), and the worst by 2.5 eV, which can reverse the change on switching. So such a difference may come from the face that was found, and not from the film or electrode."], "members": [{"member": "Mo(110)", "note": "Its cell has 83 Å², with an electrode strained by up to 4%. It has doubts on a distorted electrode and the k-mesh.", "r²SCAN+rVV10": 0.07, "PBEsol": -0.04, "LDA": -0.04, "RPBE": 0.07}, {"member": "Pt(111)", "note": "Its cell has 28 Å², with an electrode strained by up to 2%. It has doubts on a distorted electrode.", "r²SCAN+rVV10": 4.05, "PBEsol": 3.64, "LDA": 3.66, "RPBE": 3.93}, {"member": "Ti-ended TiN(111)", "note": "Its cell has 28 Å², with an electrode strained by up to 6%. ", "r²SCAN+rVV10": -1.12, "PBEsol": -1.26, "LDA": -1.32, "RPBE": -1.26}], "agreement": {"margin": 0.03, "all methods": {"on_each_member's_sign": {"agree": 2, "disagree": 1}, "on_each_pair's_order": {"agree": 3, "disagree": 0}}, "PBEsol against r²SCAN+rVV10": {"on_each_member's_sign": {"agree": 2, "disagree": 1}, "on_each_pair's_order": {"agree": 3, "disagree": 0}, "mean_difference": -0.22, "mean_absolute_difference_as_percent_of_the_mean_size": 12.6, "mean_absolute_difference_in_changes_between_members_as_percent_of_their_mean_size": 5.8}, "LDA against r²SCAN+rVV10": {"on_each_member's_sign": {"agree": 2, "disagree": 1}, "on_each_pair's_order": {"agree": 3, "disagree": 0}, "mean_difference": -0.233, "mean_absolute_difference_as_percent_of_the_mean_size": 13.4, "mean_absolute_difference_in_changes_between_members_as_percent_of_their_mean_size": 5.4}, "RPBE against r²SCAN+rVV10": {"on_each_member's_sign": {"agree": 3, "disagree": 0}, "on_each_pair's_order": {"agree": 3, "disagree": 0}, "mean_difference": -0.0867, "mean_absolute_difference_as_percent_of_the_mean_size": 5.0, "mean_absolute_difference_in_changes_between_members_as_percent_of_their_mean_size": 2.7}}}]}